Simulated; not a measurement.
{"formula": "VO(AsO4)", "space_group": "Pnma", "property": "infrared spectrum", "method": {"name": "r²SCAN, from the harmonic vibrations at Γ and the Born charges", "program": "dft", "known_error": "In our tests of r²SCAN on 200 measured infrared and Raman lines of 41 crystals, half of the frequencies were within 1.6% and nine in ten within 7%, soft ones worst, but no intensity was compared with a measurement."}, "notes": ["By symmetry, the optical modes are 13Ag + 8B1g + 13B2g + 8B3g, seen in Raman spectra alone; 12B1u + 7B2u + 12B3u, seen in infrared spectra alone; and 8Au, seen in neither.", "Only a few kinds of bond are examined in naming a mode's motion, so it may also stretch others.", "The lines are at their harmonic, transverse frequencies, and a negative one is imaginary. Stability away from Γ wasn't calculated. Intensities are areas, averaged over directions and for a mole of the formula as it's written. A relative one has the largest as 100, and is null where symmetry forbids the line. Brackets give the direction of the field that is absorbed. Only the main shares of the kinetic energy are given.", "The remaining notes are on the crystal's structure and ground state.", "In our tests on thirteen oxides of pentavalent V, the gap in r²SCAN was from 13% narrower than the measured one to 30% wider, and more often wider."], "caution": "Some of these results are doubtful; see the notes after them.", "structure": {"cell": {"a": 7.812, "b": 6.337, "c": 7.328}, "sites": [["V", "4c", 0.1714, 0.25, 0.2364], ["As", "4c", 0.3805, 0.25, 0.6184], ["O", "4c", 0.0632, 0.25, 0.0027], ["O", "4c", 0.2016, 0.25, 0.4871], ["O", "4c", 0.3627, 0.25, 0.1696], ["O", "8d", 0.1207, 0.5401, 0.2572]], "relaxed_in": "r²SCAN", "starting_structure": "a calculated one from the Materials Cloud three-dimensional crystals database, as copied in the data set Massive Atomic Diversity"}, "values": {"infrared_active_lines": 31, "strongest_line_cm-1": null, "as_calculated_for_the_unstable_structure": {"strongest_line_cm-1": 802, "its_intensity_km_per_mol": 1890, "total_intensity_km_per_mol": 8185, "highest_polar_longitudinal_frequency_cm-1": 1085, "lines": [{"frequency_cm-1": -40, "symmetry": "B3g", "relative_intensity": null, "raman_active": true, "kinetic_energy": "O 85%"}, {"frequency_cm-1": 61, "symmetry": "B1g", "relative_intensity": null, "raman_active": true, "kinetic_energy": "O 92%"}, {"frequency_cm-1": 63, "symmetry": "Au", "relative_intensity": null, "raman_active": false, "kinetic_energy": "O 64%, V 26%"}, {"frequency_cm-1": 91, "symmetry": "Ag", "relative_intensity": null, "raman_active": true, "kinetic_energy": "V 49%, O 43%"}, {"frequency_cm-1": 104, "symmetry": "B1g", "relative_intensity": null, "raman_active": true, "kinetic_energy": "V 40%, O 30%, As 29%"}, {"frequency_cm-1": 105, "symmetry": "B3g", "relative_intensity": null, "raman_active": true, "kinetic_energy": "O 55%, As 34%"}, {"frequency_cm-1": 113, "symmetry": "Ag", "relative_intensity": null, "raman_active": true, "kinetic_energy": "As 57%, O 32%"}, {"frequency_cm-1": 119, "symmetry": "B2g", "relative_intensity": null, "raman_active": true, "kinetic_energy": "O 53%, As 34%"}, {"frequency_cm-1": 121, "symmetry": "B1u (∥ c)", "relative_intensity": 0, "raman_active": false, "kinetic_energy": "O 50%, V 35%"}, {"frequency_cm-1": 133, "symmetry": "B3g", "relative_intensity": null, "raman_active": true, "kinetic_energy": "O 69%, V 29%"}, {"frequency_cm-1": 136, "symmetry": "B3u (∥ a)", "relative_intensity": 0, "raman_active": false, "kinetic_energy": "O 51%, V 43%"}, {"frequency_cm-1": 137, "symmetry": "B1u (∥ c)", "relative_intensity": 0, "raman_active": false, "kinetic_energy": "O 54%, As 40%"}, {"frequency_cm-1": 144, "symmetry": "Au", "relative_intensity": null, "raman_active": false, "kinetic_energy": "O 52%, As 40%"}, {"frequency_cm-1": 146, "symmetry": "B2g", "relative_intensity": null, "raman_active": true, "kinetic_energy": "As 45%, O 32%, V 22%"}, {"frequency_cm-1": 169, "symmetry": "B2u (∥ b)", "relative_intensity": 2, "raman_active": false, "kinetic_energy": "O 88%"}, {"frequency_cm-1": 175, "symmetry": "B3u (∥ a)", "relative_intensity": 5, "raman_active": false, "kinetic_energy": "As 45%, O 42%"}, {"frequency_cm-1": 178, "symmetry": "B2g", "relative_intensity": null, "raman_active": true, "kinetic_energy": "V 45%, O 40%, As 15%"}, {"frequency_cm-1": 191, "symmetry": "B1g", "relative_intensity": null, "raman_active": true, "kinetic_energy": "O 75%, As 24%"}, {"frequency_cm-1": 196, "symmetry": "Ag", "relative_intensity": null, "raman_active": true, "kinetic_energy": "O 63%, As 20%, V 17%"}, {"frequency_cm-1": 204, "symmetry": "Au", "relative_intensity": null, "raman_active": false, "kinetic_energy": "O 90%"}, {"frequency_cm-1": 207, "symmetry": "B2u (∥ b)", "relative_intensity": 32, "raman_active": false, "kinetic_energy": "O 91%"}, {"frequency_cm-1": 218, "symmetry": "Ag", "relative_intensity": null, "raman_active": true, "kinetic_energy": "O 52%, As 30%, V 18%"}, {"frequency_cm-1": 236, "symmetry": "B3u (∥ a)", "relative_intensity": 2, "raman_active": false, "kinetic_energy": "O 61%, As 36%"}, {"frequency_cm-1": 251, "symmetry": "B1u (∥ c)", "relative_intensity": 0, "raman_active": false, "kinetic_energy": "O 72%, As 24%"}, {"frequency_cm-1": 254, "symmetry": "B2g", "relative_intensity": null, "raman_active": true, "kinetic_energy": "O 64%, As 24%"}, {"frequency_cm-1": 266, "symmetry": "B2u (∥ b)", "relative_intensity": 14, "raman_active": false, "kinetic_energy": "O 92%"}, {"frequency_cm-1": 266, "symmetry": "B3u (∥ a)", "relative_intensity": 2, "raman_active": false, "kinetic_energy": "O 84%"}, {"frequency_cm-1": 267, "symmetry": "B2g", "relative_intensity": null, "raman_active": true, "kinetic_energy": "O 97%"}, {"frequency_cm-1": 271, "symmetry": "B1u (∥ c)", "relative_intensity": 0, "raman_active": false, "kinetic_energy": "O 75%, V 20%"}, {"frequency_cm-1": 276, "symmetry": "Au", "relative_intensity": null, "raman_active": false, "kinetic_energy": "O 98%"}, {"frequency_cm-1": 279, "symmetry": "B1g", "relative_intensity": null, "raman_active": true, "kinetic_energy": "O 95%"}, {"frequency_cm-1": 283, "symmetry": "Ag", "relative_intensity": null, "raman_active": true, "kinetic_energy": "O 68%, As 18%"}, {"frequency_cm-1": 291, "symmetry": "B3g", "relative_intensity": null, "raman_active": true, "kinetic_energy": "O 88%"}, {"frequency_cm-1": 313, "symmetry": "B2u (∥ b)", "relative_intensity": 17, "raman_active": false, "kinetic_energy": "O 86%"}, {"frequency_cm-1": 313, "symmetry": "B3u (∥ a)", "relative_intensity": 17, "raman_active": false, "kinetic_energy": "O 51%, V 48%"}, {"frequency_cm-1": 315, "symmetry": "Au", "relative_intensity": null, "raman_active": false, "kinetic_energy": "O 85%"}, {"frequency_cm-1": 334, "symmetry": "Ag", "relative_intensity": null, "raman_active": true, "kinetic_energy": "O 75%, V 21%"}, {"frequency_cm-1": 352, "symmetry": "B2g", "relative_intensity": null, "raman_active": true, "kinetic_energy": "O 72%"}, {"frequency_cm-1": 357, "symmetry": "B1g", "relative_intensity": null, "raman_active": true, "kinetic_energy": "O 96%"}, {"frequency_cm-1": 369, "symmetry": "B3g", "relative_intensity": null, "raman_active": true, "kinetic_energy": "O 96%"}, {"frequency_cm-1": 374, "symmetry": "B2u (∥ b)", "relative_intensity": 0, "raman_active": false, "kinetic_energy": "O 91%"}, {"frequency_cm-1": 388, "symmetry": "Ag", "relative_intensity": null, "raman_active": true, "kinetic_energy": "O 76%, V 19%"}, {"frequency_cm-1": 391, "symmetry": "B1g", "relative_intensity": null, "raman_active": true, "kinetic_energy": "O 98%"}, {"frequency_cm-1": 393, "symmetry": "B3g", "relative_intensity": null, "raman_active": true, "kinetic_energy": "O 96%"}, {"frequency_cm-1": 394, "symmetry": "Au", "relative_intensity": null, "raman_active": false, "kinetic_energy": "O 99%"}, {"frequency_cm-1": 397, "symmetry": "B1u (∥ c)", "relative_intensity": 0, "raman_active": false, "kinetic_energy": "O 78%, V 18%"}, {"frequency_cm-1": 410, "symmetry": "B1u (∥ c)", "relative_intensity": 30, "raman_active": false, "kinetic_energy": "O 57%, V 38%"}, {"frequency_cm-1": 412, "symmetry": "B2g", "relative_intensity": null, "raman_active": true, "kinetic_energy": "O 66%, V 31%"}, {"frequency_cm-1": 432, "symmetry": "B3u (∥ a)", "relative_intensity": 0, "raman_active": false, "kinetic_energy": "O 83%"}, {"frequency_cm-1": 455, "symmetry": "B3g", "relative_intensity": null, "raman_active": true, "kinetic_energy": "V 48%, O 27%, As 25%", "motion": "stretches V–O"}, {"frequency_cm-1": 457, "symmetry": "B2u (∥ b)", "relative_intensity": 30, "raman_active": false, "kinetic_energy": "V 50%, O 29%, As 21%", "motion": "stretches V–O"}, {"frequency_cm-1": 458, "symmetry": "Au", "relative_intensity": null, "raman_active": false, "kinetic_energy": "V 52%, O 28%, As 19%", "motion": "stretches V–O"}, {"frequency_cm-1": 469, "symmetry": "Ag", "relative_intensity": null, "raman_active": true, "kinetic_energy": "O 85%"}, {"frequency_cm-1": 472, "symmetry": "B3u (∥ a)", "relative_intensity": 0, "raman_active": false, "kinetic_energy": "O 79%, As 19%"}, {"frequency_cm-1": 473, "symmetry": "B2g", "relative_intensity": null, "raman_active": true, "kinetic_energy": "O 75%, As 16%"}, {"frequency_cm-1": 474, "symmetry": "B1u (∥ c)", "relative_intensity": 5, "raman_active": false, "kinetic_energy": "O 70%, As 24%"}, {"frequency_cm-1": 484, "symmetry": "B1g", "relative_intensity": null, "raman_active": true, "kinetic_energy": "V 51%, O 30%, As 19%", "motion": "stretches V–O"}, {"frequency_cm-1": 512, "symmetry": "B1u (∥ c)", "relative_intensity": 8, "raman_active": false, "kinetic_energy": "O 64%, V 18%, As 18%"}, {"frequency_cm-1": 522, "symmetry": "Ag", "relative_intensity": null, "raman_active": true, "kinetic_energy": "O 59%, V 26%, As 16%"}, {"frequency_cm-1": 532, "symmetry": "B3u (∥ a)", "relative_intensity": 0, "raman_active": false, "kinetic_energy": "O 61%, V 23%, As 16%"}, {"frequency_cm-1": 535, "symmetry": "B2g", "relative_intensity": null, "raman_active": true, "kinetic_energy": "O 61%, As 20%, V 19%"}, {"frequency_cm-1": 740, "symmetry": "B1u (∥ c)", "relative_intensity": 75, "raman_active": false, "kinetic_energy": "O 85%, As 15%", "motion": "stretches As–O"}, {"frequency_cm-1": 742, "symmetry": "Ag", "relative_intensity": null, "raman_active": true, "kinetic_energy": "O 85%", "motion": "stretches As–O"}, {"frequency_cm-1": 764, "symmetry": "B3u (∥ a)", "relative_intensity": 48, "raman_active": false, "kinetic_energy": "O 86%", "motion": "stretches As–O"}, {"frequency_cm-1": 801, "symmetry": "B2g", "relative_intensity": null, "raman_active": true, "kinetic_energy": "O 85%", "motion": "stretches As–O"}, {"frequency_cm-1": 801, "symmetry": "Ag", "relative_intensity": null, "raman_active": true, "kinetic_energy": "O 85%", "motion": "stretches As–O"}, {"frequency_cm-1": 802, "symmetry": "B3g", "relative_intensity": null, "raman_active": true, "kinetic_energy": "O 84%, As 16%", "motion": "stretches As–O"}, {"frequency_cm-1": 802, "symmetry": "Au", "relative_intensity": null, "raman_active": false, "kinetic_energy": "O 84%, As 16%", "motion": "stretches As–O"}, {"frequency_cm-1": 802, "symmetry": "B2u (∥ b)", "relative_intensity": 100, "raman_active": false, "kinetic_energy": "O 84%, As 16%", "motion": "stretches As–O"}, {"frequency_cm-1": 804, "symmetry": "B1g", "relative_intensity": null, "raman_active": true, "kinetic_energy": "O 83%, As 17%", "motion": "stretches As–O"}, {"frequency_cm-1": 847, "symmetry": "B2g", "relative_intensity": null, "raman_active": true, "kinetic_energy": "O 87%", "motion": "stretches As–O and V–O"}, {"frequency_cm-1": 903, "symmetry": "B1u (∥ c)", "relative_intensity": 12, "raman_active": false, "kinetic_energy": "O 89%", "motion": "stretches As–O"}, {"frequency_cm-1": 912, "symmetry": "B3u (∥ a)", "relative_intensity": 4, "raman_active": false, "kinetic_energy": "O 98%", "motion": "stretches As–O"}, {"frequency_cm-1": 940, "symmetry": "B1u (∥ c)", "relative_intensity": 0, "raman_active": false, "kinetic_energy": "O 92%", "motion": "stretches As–O and V–O"}, {"frequency_cm-1": 950, "symmetry": "B2g", "relative_intensity": null, "raman_active": true, "kinetic_energy": "O 93%", "motion": "stretches As–O"}, {"frequency_cm-1": 952, "symmetry": "Ag", "relative_intensity": null, "raman_active": true, "kinetic_energy": "O 98%", "motion": "stretches As–O and V–O"}, {"frequency_cm-1": 962, "symmetry": "B3u (∥ a)", "relative_intensity": 6, "raman_active": false, "kinetic_energy": "O 87%", "motion": "stretches As–O and V–O"}, {"frequency_cm-1": 1012, "symmetry": "Ag", "relative_intensity": null, "raman_active": true, "kinetic_energy": "O 78%, V 22%", "motion": "stretches V–O"}, {"frequency_cm-1": 1016, "symmetry": "B3u (∥ a)", "relative_intensity": 20, "raman_active": false, "kinetic_energy": "O 79%, V 20%", "motion": "stretches V–O"}, {"frequency_cm-1": 1083, "symmetry": "B1u (∥ c)", "relative_intensity": 1, "raman_active": false, "kinetic_energy": "O 76%, V 23%", "motion": "stretches V–O"}, {"frequency_cm-1": 1091, "symmetry": "B2g", "relative_intensity": null, "raman_active": true, "kinetic_energy": "O 76%, V 24%", "motion": "stretches V–O"}]}}, "ground_state": {"method": "r²SCAN", "program": "dft", "energy_above_hull_meV_per_atom": 0, "magnetic_order": "none"}, "notes_on_the_results": {"notes": ["No line or strength counts as a value, since the structure is unstable.", "The Born charges, as means over directions and each element's atoms, are 5.05 for V, 4.79 for As and −1.97 for O. A line's dipole needn't follow from the mean Born charges, since their principal values run from 2.96 to 6.18 for V and from −4.54 to −0.43 for O.", "An imaginary frequency means that in r²SCAN the crystal would distort along that vibration. Moving the atoms along the vibration at 40i cm⁻¹ would lower the space group to P2_1/c."]}, "run_times": {"this_property": ["r²SCAN DFPT Γ-point phonons, permittivity and Born charges with their ground state (28 atoms, 48 k-points, further k-points of its own for the field's response): 1.7 min on 16 vCPUs (AMD EPYC)."]}}